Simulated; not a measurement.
{"formula": "Sc3As2Te", "space_group": "I4/mmm", "property": "Bader charges", "method": {"name": "r²SCAN, with Bader's analysis of the density", "program": "our DFT code", "known_error": "In our tests on over 100 crystals, our DFT code's and VASP's mean charges of an element differed by 0.01 e in the median, and by about 0.3 e at most, in perchlorates, where our DFT code's match a calculation with all the electrons."}, "notes": ["Sites are numbered by element in the order of the structure's list, and are given only where an element's atoms differ by 0.05 e or more.", "A Bader charge is not an oxidation state: in a salt it's usually smaller, and in an alloy it also counts how the atoms share the space.", "Our own script averages the atoms' charges, and gives any maximum of the density on a bond between two like atoms of a non-metal or metalloid to those atoms.", "Electrons between the atoms, as in an electride, count as an atom's unless the density has a maximum there.", "The values leave out spin–orbit coupling."], "caution": "The crystal's structure or ground state is in some doubt; see the notes after the results.", "values": {"mean_charges_e": {"Sc": 1.63, "As": -1.77, "Te": -1.36}, "charges_of_unlike_sites_e": {"Sc1": 1.59, "Sc2": 1.66}, "mean_basin_volumes_Å3": {"Sc": 11.5, "As": 31.9, "Te": 34.4}}, "structure": {"cell": {"a": 3.979, "c": 16.777}, "sites": [["Sc", "2a", 0, 0, 0], ["Sc", "4e", 0, 0, 0.3234], ["As", "4e", 0, 0, 0.1644], ["Te", "2b", 0, 0, 0.5]], "relaxed_in": "r²SCAN", "starting_structure": "a calculated one from the Alexandria database"}, "ground_state": {"method": "r²SCAN", "program": "our DFT code", "energy_above_hull_meV_per_atom": 89, "magnetic_order": "none"}, "notes_on_the_results": {"notes": ["The remaining notes are on the crystal's structure and ground state.", "The crystal lies 89 meV per atom above another structure of this formula, one built by analogy with a form of Sc₃P₂Te, in space group P6_3/mmc."]}, "run_times": {"this_property": ["Our DFT code, r²SCAN single point with Bader charges (6 atoms, 675 k-points): 11 s on 4 vCPUs (AMD EPYC)."]}}